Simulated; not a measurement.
{"formula": "YPS4", "space_group": "I4_1/acd", "property": "point defect", "of": {"defect": "Ce on Y's site", "site": ["Y", "8b", 0, 0.25, 0.125]}, "method": {"name": "HSE06 supercell at one k-point, with the atoms held where r²SCAN left them after a search in PBEsol, and corrected for its size", "program": "VASP 6.6.1, with our DFT code for the band gap and the permittivities, and pydefect 0.10.1 for the correction", "known_error": "Levels of a 4f shell weren't checked against measurement, but in r²SCAN Eu's lay 1.1 and 2.9 eV nearer the valence band, in two crystals, than an empirical model of spectra puts them."}, "notes": ["The remaining notes are on the crystal's structure and ground state.", "The gap in r²SCAN is typically 20 to 30% too narrow, by our tests."], "caution": "Some of these results are doubtful; see the notes after them.", "values": {"stable_charges": null, "transition_levels": null}, "structure": {"origin_choice": 2, "cell": {"a": 10.74, "c": 19.095}, "sites": [["Y", "8a", 0, 0.25, 0.375], ["Y", "8b", 0, 0.25, 0.125], ["P", "16e", 0.0377, 0, 0.25], ["S", "32g", 0.0661, 0.0043, 0.8391], ["S", "32g", 0.0882, 0.1133, 0.0034]], "relaxed_in": "r²SCAN", "starting_structure": "a measured one from the Crystallography Open Database"}, "ground_state": {"method": "r²SCAN", "program": "our DFT code", "energy_above_hull_meV_per_atom": 0, "magnetic_order": "none"}, "notes_on_the_results": {"notes": ["Charges from +1 to −3 were calculated, in a supercell of 48 atoms whose images lie 10.7 Å apart. There, at one mean-value k-point, away from Γ, VASP relaxed 20 defect structures with PBEsol, and then, with r²SCAN, the best at each charge that the defect held. A relaxation stops, often at its first step in the second functional, once it is predicted to gain under 4 meV more in the first or 8 meV in the second, and that gain is counted. One that runs out of steps may have up to 50 meV left. The size correction (after Kumagai and Oba) uses a static permittivity of 10.3 to 11.8 by axis. Of two sites it is on the one that is lowest at a charge of +1, by 0.04 eV in PBEsol. Its other charges were started only there, and on another site its levels may differ.", "VASP then ran HSE06 on three of the defect's structures and on the perfect cell, with the atoms held. Those are the states that were stable in r²SCAN or might become so, with any other spin that lay lowest in PBEsol but that neither of the two could hold, and the hybrid hasn't tested any other charge. The valence-band top is the perfect cell's highest level, moved by r²SCAN's step from its k-point to the true top, and the gap of 3.2 eV is HSE06's by our DFT code.", "Its levels in HSE06 aren't settled, since not every run finished soundly.", "Counting from the valence-band top, the study from r²SCAN's energies, in the same gap, has (+1/0) at 0.93 eV.", "These further numbers aren't settled. By HSE06's own states, at +1 and 0, (+1/0) lies 0.03 eV above the valence-band top.", "The remaining notes are on the crystal's structure and ground state.", "Only estimates put some other structures of this formula higher, so one may still be lower. They rest on stored DFT results in our DFT code's r²SCAN+rVV10, shifted by a fit to the scale of our DFT code's r²SCAN. Only the shift depends on structures that a learned potential relaxed."]}, "run_times": {"this_property": ["Our DFT code, r²SCAN single point (48 atoms, 16 k-points): 24 s on 4 vCPUs (Intel Xeon).", "Our DFT code, HSE06 single point with band energies (48 atoms, 2×2×2 k-mesh, bands at 2 k-points): 3.5 min on 32 vCPUs (Intel Xeon).", "Our DFT code, r²SCAN single point with band energies (48 atoms, 16 k-points, bands at 4 k-points): 15 s on 16 vCPUs (Intel Xeon).", "Our DFT code, r²SCAN DFPT Γ-point phonons, permittivity and Born charges with their ground state (48 atoms, 16 k-points, further k-points of its own for the field's response): 2.5 min on 16 vCPUs (AMD EPYC).", "pydefect, finite-size charge corrections, 22 runs: 2 to 3 s each on 4 vCPUs, summing to 54 s.", "Its runs, timed or not, include those on the perfect crystal, and the semilocal search for the defect's structures."]}}